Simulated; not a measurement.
{"formula": "Ba3Pd2Sb4", "space_group": "C2/m", "property": "electric field gradients and quadrupole couplings", "method": {"name": "r²SCAN+rVV10", "program": "our DFT code", "known_error": "In our tests on 74 crystals, 83 quadrupole couplings of various elements lay typically 10% from the measured ones, and within 25% four times in five, though small ones can be far off."}, "notes": ["The gradients are for atoms at rest. Vzz is the tensor's principal value of largest size. A coupling is the size of eQVzz/h, for the isotope's tabulated quadrupole moment Q (Stone, IAEA, INDC(NDS)-0833, 2021). A site's number counts its element's sites in the structure's order.", "Spin–orbit coupling is left out, which can move the gradients at and beside Sb. In our tests it moved some heavy elements' by next to nothing, and Bi's in Bi₂Se₃ by over half.", "The gradient at Pd is what is left of large parts that cancel. In our repeats of gradients over 0.3 × 10²¹ V/m² that passed our other checks, our DFT code's and VASP's sizes differed by over a quarter at 3 of 36 sites of Pd and 12 of 55 of Pt."], "caution": "Some of these results are doubtful; see the notes after them.", "structure": {"cell": {"a": 12.696, "b": 4.796, "c": 9.499, "beta": 109.98}, "sites": [["Ba", "2a", 0, 0, 0], ["Ba", "4i", 0.3883, 0, 0.3237], ["Pd", "4i", 0.3125, 0, 0.6601], ["Sb", "4i", 0.1249, 0, 0.4007], ["Sb", "4i", 0.2806, 0, 0.9235]], "relaxed_in": "r²SCAN+rVV10", "starting_structure": "a calculated one from the Alexandria database"}, "values": {"sites": {"Ba1": {"Vzz_1e21_V_per_m2": 3.35, "asymmetry": 0.84, "isotope": "137Ba", "quadrupole_coupling_size_MHz": 19.1, "highest_NQR_line_MHz": 10.6}, "Ba2": {"Vzz_1e21_V_per_m2": 9.49, "asymmetry": 0.21, "isotope": "137Ba", "quadrupole_coupling_size_MHz": 54.2, "highest_NQR_line_MHz": 27.3}, "Pd": {"Vzz_1e21_V_per_m2": 4.38, "asymmetry": 1.0, "isotope": "105Pd", "quadrupole_coupling_size_MHz": 69.9, "highest_NQR_line_MHz": 18.5}, "Sb1": {"Vzz_1e21_V_per_m2": 15.3, "asymmetry": 0.34, "Vzz_axis": "at 80° to its shortest bond (to Pd)", "isotope": "121Sb", "quadrupole_coupling_size_MHz": 201, "highest_NQR_line_MHz": 58.9}, "Sb2": {"Vzz_1e21_V_per_m2": -37.4, "asymmetry": 0.36, "Vzz_axis": "at 76° to its shortest bond (to Pd)", "isotope": "121Sb", "quadrupole_coupling_size_MHz": 491, "highest_NQR_line_MHz": 144}}}, "ground_state": {"method": "r²SCAN+rVV10", "program": "our DFT code", "energy_above_hull_meV_per_atom": 60, "magnetic_order": "none"}, "notes_on_the_results": {"notes": ["By Löwdin's projections, Sb1's p orbital along the axis of Vzz holds 1.12 electrons, and the two across it 1.25 each on average; Sb2's p orbital along the axis of Vzz holds 1.40 electrons, and the two across it 1.03 each on average. These counts move charge from anions to cations, so they compare only between sites with like neighbours, and to about 0.03 electron. In our tests such counts followed large changes of a gradient, but not always those of about 10%.", "At Ba1, Ba2 and Pd, a coarser mesh of k-points may change the gradient by up to a quarter, or by 0.04 × 10²¹ V/m² where it is small.", "Where the asymmetry is near 1, Vzz's sign and axis say little.", "The remaining notes are on the crystal's structure and ground state.", "Another structure of this formula, one from Alexandria in space group C2/m too but with its atoms arranged differently, lies 47 meV per atom below the crystal."]}, "run_times": {"this_property": ["Our DFT code, r²SCAN+rVV10 single point with electric field gradients, 2 runs (9 atoms): 62 s (1,600 k-points) and 65 s (768 k-points) on 16 vCPUs (Intel Xeon).", "Our DFT code, r²SCAN+rVV10 single point (9 atoms, 392 k-points): 31 s on 16 vCPUs (Intel Xeon).", "Together these used 42 vCPU-minutes."]}}